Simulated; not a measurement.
{"formula": "Fe3Ni3Pt2", "space_group": "Pmmm", "property": "band gap", "method": {"name": "HSE06, without phonons or spin–orbit coupling", "program": "dft", "known_error": "In our tests HSE06 closed several narrow gaps, of up to 0.3 eV, and an optical one of 0.75 eV. A zero can also be false where the real crystal has a lower symmetry."}, "notes": ["The remaining notes are on the crystal's structure and ground state.", "r²SCAN puts the magnetic metals Cr, Fe and Co too low in energy beside many of their compounds, so one that has been made can seem unstable, most of all where that element is among its competing phases.", "r²SCAN can give a metal moments that are too large, or that the real one lacks, and can choose the wrong order."], "values": {"band_gap_eV": 0.0}, "structure": {"cell": {"a": 3.665, "b": 3.678, "c": 7.381}, "sites": [["Fe", "1a", 0, 0, 0], ["Fe", "1c", 0, 0, 0.5], ["Fe", "1f", 0.5, 0.5, 0], ["Ni", "1h", 0.5, 0.5, 0.5], ["Ni", "2s", 0.5, 0, 0.2553], ["Pt", "2r", 0, 0.5, 0.2527]], "relaxed_in": "r²SCAN", "starting_structure": "a calculated one from the Alexandria database"}, "ground_state": {"method": "r²SCAN", "program": "dft", "energy_above_hull_meV_per_atom": 2, "band_gap_eV": 0.0, "band_gap_with_spin_orbit_eV": 0.0, "magnetic_order": "ferromagnetic"}, "notes_on_the_results": {"notes": ["Neither spin has a gap at the Fermi level in HSE06."]}, "run_times": {"this_property": ["HSE06 single point with band energies (8 atoms, 144 k-points, bands at 9 k-points, spin-polarised): 61 s on 16 vCPUs (AMD EPYC).", "HSE06 single point (8 atoms, 144 k-points, spin-polarised): 54 s on 16 vCPUs (AMD EPYC).", "Together these used 31 vCPU-minutes."]}}